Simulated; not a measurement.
{"formula": "NiCo2RhO6", "space_group": "R3", "property": "orbital make-up of the electronic states", "method": {"name": "r²SCAN+U (U = 2.4 eV on Ni and 2.3 eV on Co), with Löwdin's projections of the states", "program": "our DFT code", "known_error": "In our tests on eleven compounds of Cr to Ni, VASP's U, which acts on other orbitals than our DFT code's, gave the d states 1 to 9 points more of the valence edge, in one made the lowest empty state another band's, and moved the d states' centre up by up to 0.4 eV and the anion's p down by up to 0.6 in the five where those were compared, while another choice of orbitals often changes a share by 10 to 60% of itself."}, "notes": ["Our DFT code projects the states on free atoms' orbitals, made orthogonal by Löwdin's method, and our own script averages over energy, so counts and shares are approximate.", "A shell's centre is the mean energy of the middle 80% of its filled states, over all its element's atoms, and its marks are the means around their 10% and 90% points. Its count includes its share of the bonds, so a formally empty shell has one too.", "What a shell has below the lowest energy that is counted, as in the 2s bands of N, O and F, is left out, so its count can be short.", "Energies are from the Fermi level, and states are counted down to −12 eV. A shell may have gaps between its marks, so its centre is a mean and needn't be a level. Weight in a distant band can pull a mark far out, and the centre too.", "The U lowers the filled states of the shell that it acts on and raises the empty ones, so these figures depend on its size.", "Densities of states are of both spins, and are converged to about 5%, except beside narrow peaks and in dips. Those at the Fermi level are averaged over about 0.1 eV, so beside a steep edge they take in its tail.", "The rest of the states lies in shells that aren't named, such as most elements' outer s, or in no orbital, as between the atoms. Most metals' empty p shells aren't projected on, so their neighbours' counts and shares take in part of that weight.", "The remaining notes are on the crystal's structure and ground state.", "r²SCAN+U can choose the wrong magnetic order, or give one to a crystal that really has none."], "caution": "The crystal's structure or ground state is in some doubt; see the notes after the results.", "values": {"filled_shells": {"Ni 3d": {"electrons_per_atom": 8.2, "centre_eV": -3.33, "lower_mark_eV": -6.1, "upper_mark_eV": -1.5}, "Co 3d": {"electrons_per_atom": 7.1, "centre_eV": -2.87, "lower_mark_eV": -6.0, "upper_mark_eV": -0.8}, "Rh 4d": {"electrons_per_atom": 6.9, "centre_eV": -3.61, "lower_mark_eV": -6.9, "upper_mark_eV": -0.5}, "O 2p": {"electrons_per_atom": 5.0, "centre_eV": -4.02, "lower_mark_eV": -6.8, "upper_mark_eV": -1.0}}, "states_at_the_fermi_level_per_eV_per_atom": 0.32, "mean_states_per_eV_per_atom_in_ranges_from_the_fermi_level": {"−1.5 to 0 eV": 0.73, "−0.3 to 0 eV": 0.36, "0 to 0.3 eV": 0.28, "0 to 1.5 eV": 0.13}, "shares_at_the_fermi_level_percent": {"O 2p": 42, "Rh 4d": 39, "Co 3d": 12, "Ni 3d": 3, "the rest": 4}, "states_at_the_fermi_level_per_eV_per_atom_of_its_element": {"Ni 3d": 0.094, "Co 3d": 0.2, "Rh 4d": 1.24, "O 2p": 0.23}}, "structure": {"cell": {"a": 4.974, "c": 13.493}, "sites": [["Ni", "3a", 0, 0, 0], ["Co", "3a", 0, 0, 0.1976], ["Co", "3a", 0, 0, 0.7125], ["Rh", "3a", 0, 0, 0.5116], ["O", "9b", 0.0073, 0.3024, 0.1082], ["O", "9b", 0.0301, 0.6843, 0.2688]], "relaxed_in": "r²SCAN+U (U = 2.4 eV on Ni and 2.3 eV on Co)", "starting_structure": "a calculated one from the Alexandria database"}, "ground_state": {"method": "r²SCAN+U", "program": "our DFT code", "energy_above_hull_meV_per_atom": 90, "magnetic_order": "ferrimagnetic"}, "notes_on_the_results": {"notes": ["Within 1.5 eV of the Fermi level the density of states, per eV and atom and averaged over about 0.1 eV, is highest (1.16) at the lower end of that range. Within 1.5 eV of the Fermi level it is lowest (0.000) at +1.45 eV.", "The remaining notes are on the crystal's structure and ground state.", "The electrons with a U may settle in several states, and this is the lowest that a search found in this cell.", "The crystal comes out as a metal with its U, which suits insulators: a U favours moments, and an order of charges or orbitals that would open a gap can be missed.", "The ground state leaves out spin–orbit coupling, which is strong on Rh, and can change or remove the moments, and with them the order and any gap."]}, "run_times": {"this_property": ["Our DFT code, r²SCAN+U single point with density of states (10 atoms, 9×9×9 k-mesh, 16×16×16 k-mesh for the density of states, spin-polarised): 3.5 min on 16 vCPUs (Intel Xeon)."]}}